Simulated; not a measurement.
{"formula": "Zn2SnO4", "space_group": "Imma", "property": "point defect", "of": {"defect": "Zn on Sn's site"}, "method": {"name": "r²SCAN supercell at one k-point, searched from several starting structures in PBEsol, corrected for its size, and set against HSE06's band edges", "program": "VASP 6.6.1, with our DFT code for the band edges and the permittivity, and pydefect 0.10.1 for the correction", "known_error": "This sort of defect wasn't checked systematically, but donors' levels deeper than 0.1 eV were 0.4 eV from measured ones on average, and anion vacancies' 0.6 eV; formation energies were 0.5 eV off for Schottky and Frenkel pairs, nearly all in halides, and a like calculation of neutral oxygen vacancies was 0.8 eV off."}, "notes": ["Charges from +2 to −2 were calculated, in a supercell of 84 atoms whose images lie 10.5 Å apart. There, at one mean-value k-point, away from Γ, VASP relaxed 15 defect structures with PBEsol, and then, with r²SCAN, the best at each charge that the defect held. A relaxation stops, often at its first step in the second functional, once it is predicted to gain under 4 meV more in the first or 8 meV in the second, and that gain is counted. One that runs out of steps may have up to 50 meV left. The size correction (after Kumagai and Oba) uses a static permittivity of 10.7 to 11.2 by axis.", "The remaining notes are on the crystal's structure and ground state.", "The gap of an oxide of Zn, Cd, In or tetravalent Sn in r²SCAN is often half the real one."], "caution": "Some of these results are doubtful; see the notes after them.", "values": {"host_band_gap_eV": 2.82, "stable_charges": [1, -1, -2], "further_charges_may_be_stable": true, "transition_levels": [{"charges": "+1/-1", "above_valence_band_eV": 0.1, "below_conduction_band_eV": 2.71}, {"charges": "-1/-2", "above_valence_band_eV": 1.61, "below_conduction_band_eV": 1.2}], "formation_energy_with_fermi_level_at_valence_band_top_eV": {"+1": 3.45, "0": 3.61, "-1": 3.65, "-2": 5.27}, "formation_energy_with_fermi_level_in_mid_gap_eV": 2.25, "growth_for_these_energies": {"favours_the_defect": "most", "chemical_potentials_from_elements_at_0_K_eV": {"Zn": -2.17, "Sn": -3.41}, "in_equilibrium_with": ["the phases into which the crystal would decompose, in its place", "O₂ gas at 1000 K and 1 bar", "solid ZnO from the Materials Project"]}, "opposite_growth": {"chemical_potentials_from_elements_at_0_K_eV": {"Zn": -0.47, "Sn": 0.0}, "in_equilibrium_with": ["the phases into which the crystal would decompose, in its place", "elemental Sn", "solid SnO₂ from the Materials Project"], "adds_to_formation_energy_eV": 1.7}, "unpaired_electrons": {"+1": 1, "-1": 1, "-2": 0}}, "structure": {"cell": {"a": 5.996, "b": 6.236, "c": 8.672}, "sites": [["Zn", "4c", 0.25, 0.25, 0.25], ["Zn", "4e", 0, 0.25, 0.641], ["Sn", "4a", 0, 0, 0], ["O", "8h", 0, 0.0168, 0.2348], ["O", "8i", 0.2332, 0.25, 0.0008]], "relaxed_in": "r²SCAN", "starting_structure": "a calculated one from the Materials Project"}, "ground_state": {"method": "r²SCAN", "program": "our DFT code", "energy_above_hull_meV_per_atom": 19, "magnetic_order": "none"}, "notes_on_the_results": {"notes": ["Aligned by the mean electrostatic potential, HSE06's valence-band top lies 0.95 eV below r²SCAN's, and its conduction-band bottom 0.29 eV above r²SCAN's, whose gap is 1.58 eV with the supercell's settings. These values leave out spin–orbit coupling, which hardly changes the ground state's gap. Unless it is said below, a deep level stays put while those edges move, so its depth changes by that edge's shift.", "The level (+1/−1) takes more than one electron at once, but there the charge 0 lies 0.06 eV higher, so near that a negative U isn't shown.", "At a charge of −2, it has 6 O at 2.06 to 2.16 Å, where Sn had 6 O at 2.04 to 2.09 Å. At a charge of −1, with one unpaired electron and 55% of the atoms' spin on two O and one Zn, it has 6 O at 2.01 to 2.13 Å, where Sn had 6 O at 2.04 to 2.09 Å. At a charge of +1, with one unpaired electron and 37% of the atoms' spin on two O, it has 5 O at 1.96 to 2.23 Å, where Sn had 6 O at 2.04 to 2.09 Å (of which 1 O is now 2.74 Å away), and lies 0.3 Å off the site, and one O atom has moved 2.2 Å off its site.", "These energies put the crystal 19 meV per atom above its competing phases of other formulas, which is within the functional's error, so it is taken as level with them, which narrows the chemical potentials' range or fixes them.", "The following capture's numbers are only for information, and aren't settled, since its level may in truth be shallow. At a charge of −2 the defect can capture a hole from the valence-band top, which frees 1.61 eV. The atoms then move, by 0.9 amu^½ Å in mass-weighted distance, and give 0.42 eV to phonons, so the emission peaks at 1.19 eV. Of that relaxation, 0.28 eV is the correction for the cell's size, mostly for the ions' polarisation beyond it. The motion and its forces are only those within the cell. By the forces that set off that motion, the phonons' mean energy is 47 meV, and so the Huang–Rhys factor is 9.0. That makes the band 0.33 eV wide at half its height in the cold, and 0.39 eV at 300 K. The two states' parabolas cross 0.84 eV up, which is the classical barrier to capture without light. Any error in HSE06's gap passes into these energies.", "These numbers aren't settled, and are only for information. With the Fermi level at the valence-band top, the formation energy came out at 3.94 eV at a charge of +2.", "O₂ is taken as no richer than at 1000 K and 1 bar, and all else is at 0 K. With the Fermi level less than 0.18 eV below the conduction-band bottom its energy is below zero, so it would form until it had pushed the Fermi level back.", "The level (+1/−1) lies inside r²SCAN's own valence band, and would leave the gap if it moved with that edge to HSE06's. The depth of the level (−1/−2) is nearly all the valence-band top's move to HSE06's and the size correction, so it may in truth be shallow. The level (+1/−1) lies so near the valence-band top that the charge +1 may not be stable. Only the nearest neighbours are listed, so longer bonds may be left out. HSE06 often makes so wide a gap too narrow, by a few tenths of an eV or, in the widest, by over 2 eV, so levels may lie further from one edge or both than is given, and one just inside the true gap may be missed. The edges' error also passes into the formation energies of charged states, and of those with a shallow or localised carrier.", "The remaining notes are on the crystal's structure and ground state.", "Learned potentials relaxed some other structures of this formula and put them higher, and DFT didn't calculate them, so one may still be lower."]}, "run_times": {"this_property": ["Our DFT code, r²SCAN single point (14 atoms, 4×4×4 k-mesh): 7 s on 4 vCPUs (AMD EPYC).", "Our DFT code, HSE06 single point (14 atoms, 4×4×4 k-mesh): 36 s on 16 vCPUs (AMD EPYC).", "Our DFT code, r²SCAN single point with band energies (14 atoms, 5×5×5 k-mesh, bands at 4 k-points): 9 s on 4 vCPUs (AMD EPYC).", "Our DFT code, r²SCAN DFPT Γ-point phonons, permittivity and Born charges with their ground state (14 atoms, 5×5×5 k-mesh, further k-points of its own for the field's response): 59 s on 16 vCPUs (AMD EPYC).", "pydefect, finite-size charge corrections, 24 runs: 2 to 5 s each on 4 vCPUs (AMD EPYC), summing to 67 s.", "Its runs, timed or not, include those on the perfect crystal, and any on an element, but not those behind its hull of competing phases."]}}